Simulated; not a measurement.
{"formula": "K2SnS4", "space_group": "C2/m", "property": "spin–orbit splittings at the band edges", "method": {"name": "r²SCAN with spin–orbit coupling", "program": "dft", "known_error": "In our tests on 11 semiconductors with no atom heavier than tellurium, r²SCAN's split-off energies were typically 5% under the measured ones (in Carrier and Wei, arXiv:cond-mat/0403409), while its gaps are usually too narrow, and its spin splittings have had only one test against measurement (Sakano et al., arXiv:1205.3005)."}, "notes": ["The bands, and so the gap, were made self-consistent with spin–orbit coupling, with no atom moved.", "The crystal has an inversion, which with time reversal keeps every level twofold, so no band's spins are split.", "Coordinates of k are in the reciprocal axes of the conventional cell.", "The remaining notes are on the crystal's structure and ground state.", "The gap in r²SCAN+rVV10 is typically 20 to 30% too narrow, by our tests."], "structure": {"cell": {"a": 14.456, "b": 7.167, "c": 9.325, "beta": 123.24}, "sites": [["K", "4i", 0.0843, 0, 0.3473], ["K", "4i", 0.3485, 0, 0.206], ["Sn", "4i", 0.3307, 0, 0.7738], ["S", "4i", 0.1615, 0, 0.7487], ["S", "4i", 0.369, 0, 0.5626], ["S", "8j", 0.08, 0.2362, 0.0259]], "relaxed_in": "r²SCAN+rVV10", "starting_structure": "a guess, made by putting other elements into a known structure and scaling its cell"}, "values": {"r²SCAN_gap_without_the_coupling_eV": 2.13, "r²SCAN_gap_with_the_coupling_eV": 2.13, "valence_top_at": "zone-boundary point k = (1, 0, 0)", "conduction_bottom_at": "near k = (0.15, 0, 0.04)", "valence_spin_splitting_meV": 0, "valence_spin_splitting_coefficient_α_eV_Å": 0, "conduction_spin_splitting_meV": 0, "conduction_spin_splitting_coefficient_α_eV_Å": 0}, "ground_state": {"method": "r²SCAN+rVV10", "program": "dft", "energy_above_hull_meV_per_atom": 53, "magnetic_order": "none"}, "notes_on_the_results": {"notes": ["Without the coupling, neither edge is a threefold level that lies clear of the other bands, so no split-off energy is given."]}, "run_times": {"this_property": ["r²SCAN single point, 2 runs (14 atoms): 6 s (30 k-points) and 10 s (96 k-points) on 4 vCPUs (AMD EPYC).", "r²SCAN single point with band energies, 2 runs (14 atoms, 30 k-points): 5 s (bands at 33 k-points) and 7 s (bands at 72 k-points) on 16 vCPUs (AMD EPYC).", "r²SCAN single point with band energies (14 atoms, 30 k-points, bands at 11 k-points): 8 s on 4 vCPUs (AMD EPYC).", "r²SCAN+SOC single point with band energies (14 atoms, 30 k-points, with a search for the band edges over many further k-points): 12 s on 16 vCPUs (AMD EPYC).", "Together these used 8.0 vCPU-minutes."]}}